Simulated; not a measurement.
{"formula": "SrRh2Sn2", "space_group": "P4/nmm", "property": "relaxed structure and formation energy", "method": {"name": "r²SCAN", "program": "dft", "known_error": "On alloys and other crystals with few anions or none in our tests, it missed measured formation enthalpies by 0.05 eV per atom and volumes by 1.5% on average. Its competing phases and elements may have used any of our builds. Put on one zero, their energies agreed within 0.13 meV per atom in nine of ten, but about one magnetic run in fifty ended in another state."}, "notes": ["A learned potential took the relaxation's first steps, and DFT finished it. No distortion of lower symmetry was looked for, except any that an order of spins or orbitals brings, so the crystal may be unstable against one.", "The values with spin–orbit coupling rest on a further run, with no atom moved. All the others leave it out.", "The hull is built from a list of measured and predicted phases of these elements, in the same method. Most of those were relaxed by a learned potential and then loosely by DFT, which in a few left the potential's cell as it was.", "In our tests the cohesive energies of 22 transition metals missed by 0.4 eV per atom on average, and a compound carries its elements' errors in proportion.", "The states at the Fermi level are averaged over about 0.1 eV.", "A label such as Rh1 counts that element's sites, in the structure's order.", "The formation energy is relative to fcc Sr (ferromagnetic in r²SCAN, unlike the real metal; the moments lower that metal by about 8 meV per Sr atom), fcc Rh and grey Sn.", "r²SCAN puts grey tin, the reference for Sn, about 0.1 eV per atom too far below white tin, the metal (against the real difference in Mehl et al., arXiv:2010.07168). So a metal's formation energy can be about 0.1 eV too high for each Sn atom, as our fit to measured intermetallics also finds, with a wide scatter. That changes its energy above the hull only where elemental Sn is a competing phase."], "values": {"formation_energy_eV_per_atom": -0.679, "energy_above_hull_meV_per_atom": 0, "cohesive_energy_eV_per_atom": 4.52, "band_gap_eV": 0.0, "states_at_fermi_level_per_eV_per_atom": 0.49, "unenhanced_sommerfeld_coefficient_mJ_per_K2_per_mol_of_atoms": 1.15, "density_g_per_cm3": 7.95, "volume_Å3_per_atom": 22.16, "magnetic_order": "none", "formation_energy_with_spin_orbit_eV_per_atom": -0.676, "band_gap_with_spin_orbit_eV": 0.0, "states_at_fermi_level_with_spin_orbit_per_eV_per_atom": 0.49, "dimensions_of_bonding": 3, "is_polar": false, "nearest_neighbours_Å": {"Rh–Sn": 2.64, "Sr–Sn": 3.46}, "neighbours": {"Sr": "8 Sn (4 at 3.46 and 4 at 3.56 Å) and 8 Rh at 3.48 Å [1 more Sn at 3.98 Å]", "Rh1": "4 Sn at 2.64 Å, 4 Rh at 3.21 Å and 4 Sr at 3.48 Å", "Rh2": "5 Sn (1 at 2.64 and 4 at 2.66 Å) and 4 Sr at 3.48 Å", "Sn1": "4 Rh at 2.66 Å, 4 Sn at 3.21 Å and 4 Sr at 3.56 Å [distorted cuboctahedron]", "Sn2": "5 Rh at 2.64 Å and 4 Sr at 3.46 Å [1 more Sr at 3.98 Å]"}, "lowest_mixture_of_other_formulas": [{"formula": "Sr3Rh4Sn4", "space_group": "I-43m", "share_of_atoms": 0.489, "formation_energy_eV_per_atom": -0.705, "structure_is_by_analogy": true}, {"formula": "SrRh3Sn2", "space_group": "P6/mmm", "share_of_atoms": 0.267, "formation_energy_eV_per_atom": -0.601, "structure_is_from": "Alexandria"}, {"formula": "SrRh4Sn6", "space_group": "I-42m", "share_of_atoms": 0.244, "formation_energy_eV_per_atom": -0.594, "structure_is_from": "OQMD"}], "energy_above_that_mixture_meV_per_atom": -29}, "structure": {"origin_choice": 2, "cell": {"a": 4.538, "c": 10.761}, "sites": [["Sr", "2c", 0.25, 0.25, 0.2449], ["Rh", "2a", 0.75, 0.25, 0], ["Rh", "2c", 0.25, 0.25, 0.6299], ["Sn", "2b", 0.75, 0.25, 0.5], ["Sn", "2c", 0.25, 0.25, 0.8752]], "relaxed_in": "r²SCAN", "before_relaxation": {"source": "a calculated one from the Open Quantum Materials Database", "space_group": "P4/nmm", "origin_choice": 2, "cell": {"a": 4.577, "c": 10.792}, "sites": [["Sr", "2c", 0.25, 0.25, 0.2439], ["Rh", "2a", 0.75, 0.25, 0], ["Rh", "2c", 0.25, 0.25, 0.6295], ["Sn", "2b", 0.75, 0.25, 0.5], ["Sn", "2c", 0.25, 0.25, 0.8746]]}}, "notes_on_the_results": {"notes": ["Another structure of this formula, one built by analogy with a form of SrRh₂Ge₂, in space group I4/mmm, lies 8 meV per atom above the crystal.", "The relaxed crystal is itself among the listed phases, one from OQMD.", "No lower state came from starting with parallel or opposed spins."]}, "run_times": {"relaxation_and_ground_state": ["The learned potential PET-MAD, first guess at the structure, which DFT may not use (10 atoms): 15 s on 4 vCPUs (AMD EPYC).", "r²SCAN single point, 9 runs: from 8 s (10 atoms, 144 k-points, light settings) to 44 s (20 atoms, 72 k-points, spin-polarised, light settings) on 4 vCPUs (AMD EPYC), summing to 3.3 min.", "r²SCAN single point, 2 runs (20 atoms, 72 k-points, spin-polarised, light settings): 18 to 22 s each on 16 vCPUs (AMD EPYC).", "r²SCAN relaxation (10 atoms, 192 k-points, 6 steps): 10 s on 16 vCPUs (AMD EPYC).", "r²SCAN single point with band energies (10 atoms, 196 k-points, bands at 121 k-points): 13 s on 16 vCPUs (AMD EPYC).", "r²SCAN single point with density of states (10 atoms, 147 k-points, 1,176-point k-mesh for the density of states): 10 s on 16 vCPUs (AMD EPYC).", "r²SCAN+SOC single point with density of states (10 atoms, 147 k-points, 1,176-point k-mesh for the density of states): 30 s on 16 vCPUs (AMD EPYC).", "Together these used 42 vCPU-minutes."]}}